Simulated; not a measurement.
{"formula": "Ag3TaTe4", "space_group": "P-43m", "property": "phonon spectrum", "method": {"name": "harmonic phonons by finite displacements in r²SCAN+rVV10", "program": "The DFT code for the forces and phonopy 4.13 for the interpolation, with our own scripts for the force constants and sums", "known_error": "In our tests of r²SCAN on insulators without moments, the highest optical frequency at Γ, without any longitudinal shift, was typically 1.3% from the measured one (91 crystals) and the entropy at 298 K 1.2% (62), with nine in ten within about 6 and 4%, but one soft polar mode was 30% too low."}, "notes": ["The force constants are from frozen waves at 4 distinct wavevectors, on a superlattice that is at least 12 Å across.", "The LO–TO splitting is from Born charges and ε∞ found by perturbation theory with r²SCAN.", "The optical frequencies at Γ are without the shift of the longitudinal modes.", "The sums over the modes are given whether or not the crystal survives to each temperature, and leave out anharmonicity and thermal expansion.", "An instability between the calculated wavevectors could be missed, as could a weak one to a uniform strain.", "The Debye temperature is that of a Debye spectrum with the same mean frequency, and can lie far from the usual one, which rests on the sound waves.", "The dispersion's lines are in the reciprocal axes of the conventional cell, and run from Γ up to the wave that doubles the primitive cell. A point with * is interpolated, which is least sure for the lowest branches, and can make a real mode imaginary. At ζ = 0 the longitudinal modes have their shift for that direction.", "The values leave out spin–orbit coupling.", "The remaining notes are on the crystal's structure and ground state.", "r²SCAN+rVV10 puts Cu's and Ag's filled d levels too high, so such a compound's gap is typically 0.6 to 1.1 eV too narrow, and can close.", "With spin–orbit coupling a gap in r²SCAN+rVV10 is usually too narrow, so it needn't be nearer the real one than the gap without."], "values": {"has_imaginary_modes": false, "highest_frequency_cm-1": 201, "optical_frequencies_at_gamma_cm-1": [34, 34, 34, 76, 76, 76, 109, 109, 109, 134, 134, 150, 150, 150, 154, 154, 154, 164, 199, 199, 199], "highest_longitudinal_frequency_at_gamma_cm-1": 201, "frequencies_at_zone_boundary_cm-1": {"X": [17, 17, 37, 37, 40, 46, 77, 77, 78, 102, 108, 108, 132, 139, 146, 149, 149, 152, 155, 155, 171, 198, 198, 199], "M": [18, 32, 37, 37, 48, 48, 61, 78, 88, 101, 101, 109, 138, 141, 141, 148, 151, 151, 155, 156, 173, 199, 199, 200], "R": [22, 22, 22, 50, 50, 50, 60, 60, 103, 103, 103, 104, 143, 143, 143, 150, 150, 150, 154, 154, 175, 201, 201, 201]}, "dispersion_cm-1": {"(ζ, 0, 0)": {"ζ = 0": [0, 0, 0, 34, 34, 34, 76, 76, 78, 109, 109, 109, 134, 134, 150, 150, 150, 154, 154, 154, 164, 199, 199, 201], "ζ = 1/8*": [7, 7, 16, 34, 34, 35, 76, 76, 78, 108, 109, 109, 134, 135, 150, 150, 150, 153, 154, 154, 166, 199, 199, 201], "ζ = 1/4*": [12, 12, 31, 35, 35, 37, 77, 77, 79, 105, 108, 108, 133, 136, 150, 150, 150, 151, 154, 154, 168, 198, 198, 200], "ζ = 3/8*": [15, 15, 36, 36, 40, 42, 77, 77, 78, 103, 108, 108, 132, 138, 147, 149, 149, 152, 155, 155, 170, 198, 198, 199], "ζ = 1/2": [17, 17, 37, 37, 40, 46, 77, 77, 78, 102, 108, 108, 132, 139, 146, 149, 149, 152, 155, 155, 171, 198, 198, 199]}, "(ζ, ζ, 0)": {"ζ = 0": [0, 0, 0, 34, 34, 34, 76, 76, 78, 109, 109, 109, 134, 134, 150, 150, 150, 154, 154, 154, 164, 199, 199, 201], "ζ = 1/8*": [10, 13, 20, 34, 35, 36, 76, 77, 79, 107, 108, 109, 134, 135, 150, 150, 150, 152, 154, 154, 167, 199, 199, 200], "ζ = 1/4*": [20, 23, 34, 34, 37, 41, 73, 77, 83, 103, 106, 108, 134, 137, 147, 149, 150, 150, 155, 155, 170, 199, 199, 199], "ζ = 3/8*": [22, 28, 36, 38, 43, 46, 66, 78, 86, 101, 103, 109, 136, 139, 143, 148, 151, 151, 155, 156, 172, 199, 199, 199], "ζ = 1/2": [18, 32, 37, 37, 48, 48, 61, 78, 88, 101, 101, 109, 138, 141, 141, 148, 151, 151, 155, 156, 173, 199, 199, 200]}, "(ζ, ζ, ζ)": {"ζ = 0": [0, 0, 0, 34, 34, 34, 76, 76, 78, 109, 109, 109, 134, 134, 150, 150, 150, 154, 154, 154, 164, 199, 199, 201], "ζ = 1/8*": [14, 14, 24, 34, 36, 36, 76, 76, 81, 107, 107, 109, 135, 135, 150, 150, 150, 151, 155, 155, 167, 199, 199, 200], "ζ = 1/4*": [25, 25, 31, 40, 40, 41, 72, 72, 88, 103, 103, 109, 137, 137, 146, 150, 150, 150, 155, 155, 172, 199, 199, 199], "ζ = 3/8*": [25, 25, 26, 45, 45, 48, 65, 65, 96, 103, 103, 107, 141, 141, 143, 150, 150, 150, 154, 154, 174, 200, 200, 200], "ζ = 1/2": [22, 22, 22, 50, 50, 50, 60, 60, 103, 103, 103, 104, 143, 143, 143, 150, 150, 150, 154, 154, 175, 201, 201, 201]}}, "density_of_states": {"bin_width_cm-1": 20, "percent_of_modes": [2, 16, 7, 9, 4, 13, 7, 26, 4, 11, 1]}, "mean_frequency_cm-1": 112, "mean_frequency_by_element_cm-1": {"Ag": 97, "Ta": 135, "Te": 118}, "debye_temperature_of_the_mean_frequency_K": 215, "widest_gap_cm-1": 23, "branch_groups": [{"branches": 6, "range_cm-1": [0, 50], "kinetic_energy_percent": {"Te": 47, "Ag": 43}}, {"branches": 6, "range_cm-1": [60, 109], "kinetic_energy_percent": {"Ag": 53, "Te": 31, "Ta": 16}}, {"branches": 8, "range_cm-1": [132, 156], "kinetic_energy_percent": {"Te": 64, "Ag": 35}}, {"branches": 1, "range_cm-1": [164, 175], "kinetic_energy_percent": {"Te": 83, "Ag": 16}}, {"branches": 3, "range_cm-1": [198, 201], "kinetic_energy_percent": {"Ta": 48, "Te": 46}}], "zero_point_energy_meV_per_atom": 20.9, "vibrational_free_energy_meV_per_atom": {"50 K": 19, "100 K": 11, "200 K": -19, "298 K": -61, "600 K": -233, "1000 K": -521}, "vibrational_entropy_J_per_K_mol_atoms": {"50 K": 9.7, "100 K": 20.8, "200 K": 35.9, "298 K": 45.4, "600 K": 62.6, "1000 K": 75.2}, "isochoric_heat_capacity_J_per_K_mol_atoms": {"50 K": 12.1, "100 K": 19.6, "200 K": 23.3, "298 K": 24.2, "600 K": 24.8, "1000 K": 24.9}, "isochoric_specific_heat_at_298_K_J_per_g_K": 0.191, "mean_on_site_force_constant_N_per_m": {"Ag": 76, "Ta": 242, "Te": 129}, "rms_displacement_along_one_axis_at_298_K_Å": {"Ag": 0.167, "Ta": 0.114, "Te": 0.144}, "rms_displacement_along_one_axis_at_0_K_Å": {"Ag": 0.05, "Ta": 0.034, "Te": 0.043}}, "structure": {"cell": {"a": 6.353}, "sites": [["Ag", "3c", 0, 0.5, 0.5], ["Ta", "1b", 0.5, 0.5, 0.5], ["Te", "4e", 0.2548, 0.2548, 0.2548]], "relaxed_in": "r²SCAN+rVV10", "starting_structure": "a calculated one from the Alexandria database"}, "ground_state": {"method": "r²SCAN+rVV10", "program": "dft", "energy_above_hull_meV_per_atom": 0, "magnetic_order": "none"}, "notes_on_the_results": {"notes": ["The zone's boundary is listed only where a wave doubles the cell. The softest mode there has 50% of its kinetic energy on Te, 36% on Ag and 15% on Ta, and moves the atoms mostly across the wavevector. Ag moves furthest."]}, "run_times": {"this_property": ["r²SCAN+rVV10 single point (8 atoms, 128 k-points): 13 s on 4 vCPUs (AMD EPYC).", "r²SCAN+rVV10 single point, 15 runs: from 11 s (8 atoms, 128 k-points) to 28 s (16 atoms, 64 k-points) on 16 vCPUs (AMD EPYC), summing to 5.1 min.", "r²SCAN DFPT permittivity and Born charges with their ground state (8 atoms, 54 k-points, further k-points of its own for the field's response): 33 s on 4 vCPUs (AMD EPYC).", "phonopy, phonon spectrum and thermal properties from given force constants (8 atoms): 2 s on 4 vCPUs (AMD EPYC).", "phonopy, phonon density of states from given force constants (8 atoms): 2 s on 4 vCPUs (AMD EPYC).", "phonopy, phonon dispersion from given force constants (8 atoms): 2 s on 4 vCPUs (AMD EPYC).", "Together these used 85 vCPU-minutes."]}}